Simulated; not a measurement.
{"formula": "CH8N3O3P", "space_group": "P2_1", "property": "band gap", "method": {"name": "HSE06, without phonons or spin–orbit coupling, but for the values that name the coupling", "program": "dft", "known_error": "In our tests on crystals of molecules or rare-gas atoms, HSE06's gap was 2 to 4.6 eV narrower than our G₀W₀'s and 3.8 narrower than one measured band gap, though 0.3 above one edge of absorption."}, "notes": ["HSE06's band edges were sought on its k-mesh, at points where the ground state's bands lie at or near their edges, and where its own levels pointed to a narrower gap. So a place that symmetry doesn't fix is usually taken from those bands, and is only rough.", "Coordinates of k are in the reciprocal axes of the conventional cell."], "values": {"band_gap_eV": 7.29, "gap_type": "indirect", "valence_top_at": "zone-boundary point k = (0.5, 0, −0.5)", "conduction_bottom_at": "zone-boundary point k = (0, 0, 0.5)", "least_direct_gap_eV": 7.44, "least_direct_gap_at": "near k = (0.39, 0, 0.18)", "band_gap_with_spin_orbit_eV": 7.29}, "structure": {"cell": {"a": 4.262, "b": 7.373, "c": 9.167, "beta": 99.09}, "sites": [["C", "2a", 0.1871, 0, 0.3226], ["H", "2a", 0.0472, 0.6389, 0.8554], ["H", "2a", 0.0815, 0.7031, 0.6096], ["H", "2a", 0.1229, 0.0586, 0.5299], ["H", "2a", 0.1858, 0.9571, 0.102], ["H", "2a", 0.2211, 0.4533, 0.1419], ["H", "2a", 0.4538, 0.846, 0.4769], ["H", "2a", 0.4465, 0.2123, 0.9382], ["H", "2a", 0.49, 0.7924, 0.294], ["P", "2a", 0.4462, 0.9435, 0.8298], ["O", "2a", 0.3345, 0.8889, 0.6726], ["O", "2a", 0.3378, 0.8233, 0.947], ["O", "2a", 0.3319, 0.1459, 0.8478], ["N", "2a", 0.0773, 0.1016, 0.4233], ["N", "2a", 0.1081, 0.0371, 0.1794], ["N", "2a", 0.3777, 0.8602, 0.367]], "relaxed_in": "r²SCAN+rVV10", "starting_structure": "a measured one from the Crystallography Open Database"}, "ground_state": {"method": "r²SCAN+rVV10", "program": "dft", "energy_above_hull_meV_per_atom": 74, "band_gap_eV": 6.19, "magnetic_order": "none"}, "notes_on_the_results": {"notes": ["Spin–orbit coupling doesn't change the gap in r²SCAN on this structure, and so is taken not to change HSE06's.", "The remaining notes are on the crystal's structure and ground state.", "Its volume ends 7% smaller than in the measured structure from which it began. The calculation leaves out thermal and zero-point expansion."]}, "run_times": {"this_property": ["HSE06 single point with band energies (32 atoms, 20 k-points, bands at 4 k-points): 60 s on 16 vCPUs (AMD EPYC).", "r²SCAN single point (32 atoms, 45 k-points): 13 s on 4 vCPUs (AMD EPYC).", "r²SCAN single point (32 atoms, 144 k-points): 8 s on 16 vCPUs (AMD EPYC).", "r²SCAN single point with band energies, 3 runs (32 atoms, 45 k-points): from 7 s (bands at 25 k-points) to 21 s (bands at 86 k-points) on 16 vCPUs (AMD EPYC), summing to 39 s.", "r²SCAN+SOC single point with band energies (32 atoms, 45 k-points, with a search for the band edges): 3.6 min on 16 vCPUs (AMD EPYC).", "Together these used 86 vCPU-minutes.", "Of these, the runs added for a study of the band edges with spin–orbit coupling used 70 vCPU-minutes."]}}